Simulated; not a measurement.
{"formula": "CdZnSe2", "space_group": "R3m", "property": "point defect", "of": {"defect": "interstitial H"}, "method": {"name": "r²SCAN+rVV10 supercell at one k-point, searched from several starting structures in PBEsol, corrected for its size, and set against HSE06's band edges", "program": "VASP 6.6.1, with our DFT code for the band edges and the permittivity, and pydefect 0.10.1 for the correction", "known_error": "Hydrogen's levels were 0.07 eV from measured ones on average in eight semiconductors; formation energies were 0.5 eV off for Schottky and Frenkel pairs, nearly all in halides, and a like calculation of neutral oxygen vacancies was 0.8 eV off."}, "notes": ["Charges from +1 to −1 were calculated, in a supercell of 48 atoms whose images lie 11.0 Å apart. There, at one mean-value k-point, away from Γ, VASP relaxed twelve defect structures with PBEsol, and then, with r²SCAN+rVV10, the best at each charge that the defect held. A relaxation stops, often at its first step in the second functional, once it is predicted to gain under 4 meV more in the first or 8 meV in the second, and that gain is counted. One that runs out of steps may have up to 50 meV left. The size correction (after Kumagai and Oba) uses a static permittivity of 9.6 to 10.0 by axis.", "H₂ is taken as no richer than at 1000 K and 1 bar, and all else is at 0 K.", "Only its likeliest places were calculated, so a lower one may have been missed. Only the nearest neighbours are listed, so longer bonds may be left out.", "The remaining notes are on the crystal's structure and ground state.", "The gap in r²SCAN+rVV10 is typically 20 to 30% too narrow, by our tests."], "structure": {"cell": {"a": 4.135, "c": 20.51}, "sites": [["Cd", "3a", 0, 0, 0], ["Zn", "3a", 0, 0, 0.4974], ["Se", "3a", 0, 0, 0.1282], ["Se", "3a", 0, 0, 0.6161]], "relaxed_in": "r²SCAN+rVV10", "starting_structure": "a calculated one from the Materials Project"}, "values": {"host_band_gap_eV": 1.73, "stable_charges": [1, -1], "transition_levels": [{"charges": "+1/-1", "above_valence_band_eV": 1.31, "below_conduction_band_eV": 0.42}], "formation_energy_with_fermi_level_at_valence_band_top_eV": {"+1": 0.8, "-1": 3.42}, "formation_energy_with_fermi_level_in_mid_gap_eV": 1.67, "growth_for_these_energies": {"favours_the_defect": "most", "chemical_potentials_from_elements_at_0_K_eV": {"H": -0.71}, "in_equilibrium_with": ["H₂ gas at 1000 K and 1 bar"]}}, "ground_state": {"method": "r²SCAN+rVV10", "program": "our DFT code", "energy_above_hull_meV_per_atom": 27, "magnetic_order": "none"}, "notes_on_the_results": {"notes": ["Aligned by the mean electrostatic potential, HSE06's valence-band top lies 0.29 eV below r²SCAN+rVV10's, and its conduction-band bottom 0.27 eV above r²SCAN+rVV10's, whose gap is 1.17 eV with the supercell's settings. Unless it is said below, a deep level stays put while those edges move, so its depth changes by that edge's shift.", "The level (+1/−1) takes more than one electron at once (negative U), and there the charge 0 lies 0.40 eV higher by a hydrogen-like estimate.", "At a charge of +1, it has 1 Se at 1.49 Å, and one Zn atom has moved 0.8 Å away from it. At a charge of −1, it has 1 Zn at 1.70 Å.", "The remaining notes are on the crystal's structure and ground state.", "Another structure of this formula, one built by analogy in space group I-42d, lies 23 meV per atom below the crystal."]}, "run_times": {"this_property": ["Our DFT code, r²SCAN single point, 2 runs (4 atoms): 5 s (108 k-points) and 7 s (392 k-points) on 4 vCPUs (AMD EPYC).", "Our DFT code, r²SCAN single point with band energies, 2 runs (4 atoms, 108 k-points): 4 s (bands at 3 k-points) and 7 s (bands at 68 k-points) on 4 vCPUs (AMD EPYC).", "Our DFT code, HSE06 single point (4 atoms, 196 k-points): 29 s on 16 vCPUs (Intel Xeon).", "Our DFT code, r²SCAN single point with band energies (4 atoms, 196 k-points, bands at 4 k-points): 8 s on 4 vCPUs (Intel Xeon).", "Our DFT code, r²SCAN DFPT Γ-point phonons, permittivity and Born charges with their ground state (4 atoms, 256 k-points, 864-point k-mesh for the density and further k-points of its own for the field's response): 17 s on 16 vCPUs (AMD EPYC).", "pydefect, finite-size charge corrections, 12 runs: 2 to 3 s each on 4 vCPUs (AMD EPYC), summing to 30 s.", "Its runs, timed or not, include those on the perfect crystal, and any on an element, but not those behind its hull of competing phases."]}}